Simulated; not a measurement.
{"formula": "Cr2Mn3Ga", "space_group": "P4/mmm", "property": "magnetic moments under pressure", "method": {"name": "r²SCAN, from cells of slightly less and more volume with the shape and atoms relaxed, at 0 K", "program": "dft", "known_error": "In our tests of r²SCAN on three strongly magnetic metals, the net moment's fall with pressure was within 12% of the measured one in two of them, but three times too small in YFe₂, and in 29 crystals whose d ln m/d ln V was 1 or more, another meta-GGA found no magnetic order in half, and typically differed by a factor of two in the rest."}, "notes": ["r²SCAN can give V, Cr or Mn moments that are too large, or that the real metal lacks, and may then make it far too soft. In one test, on ten metals in which a third or more of the atoms were of those elements and had at least 1 μB, three bulk moduli were 24 to 43% below the measured ones, and the rest within 18%.", "The remaining notes are on the crystal's structure and ground state.", "r²SCAN puts the magnetic metals Cr, Fe and Co too low in energy beside many of their compounds, so one that has been made can seem unstable, most of all where that element is among its competing phases.", "r²SCAN can give a metal moments that are too large, or that the real one lacks, and can choose the wrong order.", "r²SCAN's large moments on Cr or Mn made several metals' volumes over 5% too large in our tests."], "caution": "Some of these results are doubtful; see the notes after them.", "values": {"log_moment_slope_with_log_volume": 0.9, "hydrostatic_bulk_modulus_GPa": 76.4}, "structure": {"cell": {"a": 3.097, "c": 8.985}, "sites": [["Cr", "2g", 0, 0, 0.1686], ["Mn", "1c", 0.5, 0.5, 0], ["Mn", "2h", 0.5, 0.5, 0.3296], ["Ga", "1b", 0, 0, 0.5]], "relaxed_in": "r²SCAN", "starting_structure": "a calculated one from the Alexandria database"}, "ground_state": {"method": "r²SCAN", "program": "dft", "energy_above_hull_meV_per_atom": 57, "magnetic_order": "ferrimagnetic"}, "notes_on_the_results": {"notes": ["With 2% less and more volume (steps of 0.02 in ln V), and the shape and atoms relaxed, in the same magnetic order, the pressure changes by +1.56 and −1.49 GPa, which is a bulk modulus of 76.4 GPa. Each 1% of volume changes a by 0.39% and c by 0.23%.", "The integral of the spin density's size, which is 3.07 μB per atom, changes by −1.88% when squeezed and by +1.74% when stretched, so d ln m/d ln V is 0.90. The net moment changes by +0.082 and −0.077 μB per formula unit.", "In this method a strain lowers the structure's energy, so it is mechanically unstable, and these results are for it with its symmetry kept."]}, "run_times": {"this_property": ["r²SCAN relaxation in a fixed cell, 7 runs (6 atoms, 968 k-points, spin-polarised): from 8 s (1 step) to 13 s (4 steps) on 16 vCPUs (AMD EPYC), summing to 74 s."]}}